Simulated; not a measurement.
{"formula": "SnTaS2", "space_group": "P6_3/mmc", "property": "orbital make-up of the electronic states", "method": {"name": "r²SCAN, with Löwdin's projections of the states", "program": "our DFT code", "known_error": "In our tests on 61 crystals, our DFT code and VASP agreed within 0.05 eV on a centre and 1 point on a share nine times in ten, but another choice of orbitals often changes a share by 10 to 60% of itself, and typically moves a centre by 0.1 eV, or by 0.3 for an early metal's d and 0.7 for a metal's p."}, "notes": ["Our DFT code projects the states on free atoms' orbitals, made orthogonal by Löwdin's method, and our own script averages over energy, so counts and shares are approximate.", "A shell's centre is the mean energy of the middle 80% of its filled states, over all its element's atoms, and its marks are the means around their 10% and 90% points. Its count includes its share of the bonds, so a formally empty shell has one too.", "Energies are from the Fermi level, and states are counted down to −17 eV. A shell may have gaps between its marks, so its centre is a mean and needn't be a level. Weight in a distant band can pull a mark far out, and the centre too.", "Densities of states are of both spins, and are converged to about 5%, except beside narrow peaks and in dips. Those at the Fermi level are averaged over about 0.1 eV, so beside a steep edge they take in its tail.", "The rest of the states lies in shells that aren't named, such as most elements' outer s, or in no orbital, as between the atoms. Most metals' empty p shells aren't projected on, so their neighbours' counts and shares take in part of that weight.", "These states are calculated without spin–orbit coupling, which would split Sn 5p and Ta 5d."], "structure": {"cell": {"a": 3.328, "c": 17.54}, "sites": [["Sn", "2a", 0, 0, 0], ["Ta", "2c", "1/3", "2/3", 0.25], ["S", "4e", 0, 0, 0.1616]], "relaxed_in": "r²SCAN", "starting_structure": "a measured one from the Crystallography Open Database"}, "values": {"filled_shells": {"Sn 5s": {"electrons_per_atom": 1.7, "centre_eV": -6.57, "lower_mark_eV": -9.5, "upper_mark_eV": -1.6}, "Sn 5p": {"electrons_per_atom": 2.1, "centre_eV": -3.64, "lower_mark_eV": null, "upper_mark_eV": -0.7}, "Ta 5d": {"electrons_per_atom": 4.0, "centre_eV": null, "lower_mark_eV": null, "upper_mark_eV": -0.5}, "S 3p": {"electrons_per_atom": 4.5, "centre_eV": -4.2, "lower_mark_eV": -6.4, "upper_mark_eV": -2.3}}, "states_at_the_fermi_level_per_eV_per_atom": 0.25, "mean_states_per_eV_per_atom_in_ranges_from_the_fermi_level": {"−1.5 to 0 eV": 0.39, "−0.3 to 0 eV": 0.31, "0 to 0.3 eV": 0.25, "0 to 1.5 eV": 0.21}, "shares_at_the_fermi_level_percent": {"Ta 5d": 45, "Sn 5p": 26, "S 3p": 14, "Sn 5s": 10, "the rest": 5}, "states_at_the_fermi_level_per_eV_per_atom_of_its_element": {"Sn 5s": 0.11, "Sn 5p": 0.26, "Ta 5d": 0.45, "S 3p": 0.072}}, "ground_state": {"method": "r²SCAN", "program": "our DFT code", "energy_above_hull_meV_per_atom": 2, "magnetic_order": "none"}, "notes_on_the_results": {"notes": ["Part of Ta 5d lies far down, among the s bands, which pull its lower mark down to −9.9 eV, and can pull its centre too, which comes out at −3.36 eV, so neither is given as a value.", "Part of Sn 5p lies far down, among the s bands, which pull its lower mark down to −9.3 eV, so that isn't given as a value.", "Within 1.5 eV of the Fermi level the density of states, per eV and atom and averaged over about 0.1 eV, is highest (0.76) at −0.75 eV. It stays above half of that from −0.97 to −0.18 eV. Within 1.5 eV of the Fermi level it is lowest (0.12) at +0.60 eV.", "The remaining notes are on the crystal's structure and ground state.", "Spin–orbit coupling takes the ground state's density of states at the Fermi level from 0.25 to 0.31 per eV per atom."]}, "run_times": {"this_property": ["Our DFT code, r²SCAN single point with density of states (8 atoms, 432 k-points, 2,116-point k-mesh for the density of states): 6 s on 16 vCPUs (AMD EPYC)."]}}